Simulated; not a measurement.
{"formula": "SbAs", "space_group": "R3m", "property": "relaxed structure and ground state", "method": {"name": "AM05", "program": "VASP 6.6.1", "in_general": "The crystal is relaxed with density functional theory in VASP, a plane-wave PAW code, using AM05, a GGA functional, with spin. DFT starts from a learned potential's guess (PET-MAD or PET-OMat) where that lies near the starting structure, and from the starting structure too where the guess goes far. A few collinear magnetic orders are tried wherever a moment survives, and the relaxation keeps the starting symmetry unless such an order lowers it. All this is at 0 K, for perfectly ordered crystals, without zero-point energy, spin–orbit coupling, a Hubbard U or long-range dispersion forces. VASP gives the energies, forces and stresses, and our own optimiser moves the atoms and the cell, with the stress corrected for the finite cutoff.", "caveats": ["SbAs is usually described with Sb and As sharing the one site of arsenic's structure. This is an ordered model of it, in R3m."]}, "values": {"volume_Å3_per_atom": 25.11, "density_g_per_cm3": 6.5, "formation_energy_eV_per_atom": -0.009, "band_gap_eV": 0.0, "magnetic_order": "none"}, "structure": {"cell": {"a": 4.052, "c": 10.592}, "sites": [["Sb", "3a", 0, 0, 0.232], ["As", "3a", 0, 0, 0.7656]], "relaxed_in": "AM05", "starting_structure": "a guess, made by ordering Sb and As on the sites of arsenic's structure, in the cell of an entry of the Crystallography Open Database", "before_relaxation": {"space_group": "R3m", "cell": {"a": 4.025, "c": 10.837}, "sites": [["Sb", "3a", 0, 0, 0.232], ["As", "3a", 0, 0, 0.768]]}}, "notes_on_the_results": {"notes": ["Relaxed SbAs: space group R3m, 2 atoms in the primitive cell, 25.11 Å³ per atom, 6.50 g/cm³", "Neighbours: Sb has 6 As (3 at 2.73 and 3 at 3.16 Å). As has 6 Sb (3 at 2.73 and 3 at 3.16 Å).", "The strongest bonds, judged by their lengths, form layers, but the longer bonds between those, of which the shortest is Sb–As at 3.16 Å, add up to enough for the network to count as three-dimensional. They wouldn't if all were about 0.1 Å longer, so calling it three-dimensional says little about how firmly the layers hold.", "Formation energy: −0.009 eV per atom, from rhombohedral Sb (space group R-3m) and grey As (space group R-3m).", "Magnetism: no moments survive from a start with parallel spins.", "Band gap (AM05): none, as the valence and conduction bands overlap, by at least 0.46 eV. The density of states at the Fermi level, averaged over about 0.1 eV, is 0.11 per eV per atom."]}, "run_times": {"this_calculation": ["The learned potential PET-MAD, first guess at the structure, which DFT may not use (2 atoms): 29 s on 4 vCPUs (AMD EPYC).", "VASP, AM05 single point (2 atoms, 108 k-points, spin-polarised, light settings): 10 s on 16 vCPUs (AMD EPYC).", "The learned potential PET-OMat, finite-difference Hessian to precondition DFT's relaxation, 3 runs (2 atoms): 7 to 9 s each on 4 vCPUs (Intel Xeon), summing to 23 s.", "VASP, AM05 relaxation, 3 runs (2 atoms): from 45 s (13×13×13 k-mesh, 3 steps) to 84 s (6×6×6 k-mesh, 5 steps) on 16 vCPUs (AMD EPYC), summing to 3.1 min.", "VASP, AM05 single point with band energies (2 atoms, 1,024 k-points, bands at 1,105 k-points): 56 s on 16 vCPUs (Intel Xeon).", "Together these used 71 vCPU-minutes."]}}